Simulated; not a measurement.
{"what": "Modifying a surface, as before an etch: added S, on bare 4H-SiC(11-20)", "coverage": "4 S atoms in the cell, which is 3.7 per nm², or 2 for each (1×1) cell of the unreconstructed face", "series": "The coverage changes, through 1, 4, 8 and 16 in the cell.", "method": "Plane-wave PAW DFT in our DFT code, with a smooth cutoff centred on 570 eV, a Γ-centred 3×3 mesh, a dipole correction, and Gaussian smearing of 0.02 eV, extrapolated to zero. Slabs and gases were relaxed in r²SCAN+rVV10. RPBE, rev-vdW-DF2 and HSE06 are single points on the r²SCAN+rVV10 structures and lattice, and of those only rev-vdW-DF2 has dispersion. The cell keeps the untreated lattice, so a modified layer can be strained. Energies have no zero-point, thermal or spin–orbit terms, and none is a barrier. Each slab's energy had a search for lower electronic states, spin-polarised ones included (a lighter one in HSE06). Each gas is the lowest of a few shapes, in each functional's own lowest spin, which needn't be the measured ground state.", "starting_surface": "C₅₆Si₅₆, over 107.2 Å². The slab was cut from the bulk crystal, with 7 atomic layers and a bare, relaxed back. The lowest 3 are held. The best arrangements from annealing with the learned potential PET-MAD-S were at most 0.01 eV lower in DFT.", "search": "Basin hopping with short anneals, on the learned potentials PET-MAD-XS and PET-MAD-S (1.6), which have no spin, tried 5,484 structures, with the added atoms on the surface, in its bonds and beneath it. The lowest structures with other added elements were also tried here, first on a learned potential. The surface's own atoms could move, but none was added or lost. A structure didn't count if a molecule had come off, if two like added atoms had bonded, if one lay among the held atoms, or if it stood over 6 Å above the starting top. DFT calculated 16 of them and relaxed 4, with PET-MAD-S choosing the optimiser's steps. The lowest in this cell needn't be the real surface's form, nor one that it can reach.", "known_errors": "This kind's check against measurements passed for structures, and missed for energies and levels. In r²SCAN+rVV10, 25 bond lengths of adatoms on metals, Si and Ge were off by a mean 1.3% (0.03 Å), and the commonest site was right in all 30 layers, though for I on Ni(100) the lowest structure was a rebuilt one, and not the measured overlayer. It overbound H, O, Cl and I on metals by a mean 12% of the bond to the free atom (0.41 eV in 14 cases, against a mark of 8%), and by 28% in the four with a halogen. On those 14, rev-vdW-DF2 erred by 12% and RPBE by 5%. They take the lowest calculated coverage, which can be below the measured one. In r²SCAN+rVV10, eight changes of a work function, ionisation energy or electron affinity were off by a mean 38% (0.51 eV, against a mark of 25%), and 11 of 12 measured signs were right. The largest error was 87% (2.6 eV), for O on diamond, where the search found a rebuilt layer that the real surface needn't have. No binding energy was checked on a semiconductor. Against nine measured enthalpies of reactions among main-group gases, the bare electronic energies were off by a mean 2% (0.16 eV) in r²SCAN+rVV10, 8% in RPBE, 5% in rev-vdW-DF2 and 2% in HSE06. Against four of tungsten's fluorides, which also lack spin–orbit coupling, r²SCAN+rVV10 overbound by a mean 7% (0.9 eV). Removal energies haven't been checked against measurements, and aren't etch rates. They can jump by several eV between coverages, with how well the hole heals. Of about 1,600 whose remaining atoms another calculation also reached, a fifth were over 10% lower with the rest in its lowest known form. RPBE's removal energies can be far below the others'. In one test each on Si, TiN and HfO₂, relaxing the slabs in RPBE at its own volume raised them by 1, 5 and 19% (up to 0.65 eV), which closed under a fifth of that difference. A second search, twice as hard and from another seed, ended over 0.05 eV a cell above or below the first in 3 of 78 plain overlayers, and in 33 of 76 rebuilt layers. Those 33 differed by a median 3% of the mean reaction energy (0.04 eV), and four by over 10%. On the same structures and one k-point, VASP differed from our DFT code by a mean 0.7% in both 173 reaction energies (0.01 eV) and 100 removal energies (0.03 eV).", "lowest_structure_in_r²SCAN+rVV10": "The added atoms lie on the surface, and break none of its back bonds.", "reaction_energies_eV (negative is downhill)": [{"reaction": "1/2 S₂(g) → S(surface)", "mean_from_the_starting_surface": {"r²SCAN+rVV10": -2.35, "RPBE": -1.96, "rev-vdW-DF2": -2.41, "HSE06": -2.22}, "methods_on_its_sign": "they agree", "mean_from_1_to_4_in_the_cell": {"r²SCAN+rVV10": -2.44, "RPBE": -2.03, "rev-vdW-DF2": -2.48, "HSE06": -2.3}}, {"reaction": "S(g) → S(surface)", "mean_from_the_starting_surface": {"r²SCAN+rVV10": -4.78, "RPBE": -4.3, "rev-vdW-DF2": -4.87, "HSE06": -4.54}, "methods_on_its_sign": "they agree"}, {"reaction": "H₂S(g) → S(surface) + H₂(g)", "mean_from_the_starting_surface": {"r²SCAN+rVV10": -1.54, "RPBE": -1.19, "rev-vdW-DF2": -1.64, "HSE06": -1.27}, "methods_on_its_sign": "they agree"}], "taking_off_an_atom": {"about": "The energy to take one atom of the surface into the gas, alone or with ligands from within 5 Å. PET-MAD-S ranked up to 12 unlike atoms that have enough within that reach, mostly with only their own and the nearest others, and DFT relaxed what the easiest of those left behind. That had no further search, so each value is an upper bound on its reaction's energy in this cell. A lone atom was taken from a modified site. Bonds and moves are net changes, since a like atom can drop into the hole. Only these products were tried.", "from_this_surface": [{"leaves_as": "Si(g)", "its_unpaired_electrons_in_r²SCAN+rVV10": 2, "energy_eV": {"r²SCAN+rVV10": 8.48, "RPBE": 7.46, "rev-vdW-DF2": 8.04, "HSE06": 8.16}, "methods_on_the_sign": "they agree", "bonds_cut": {"C–Si": 3, "Si–S": 1}, "net_bonds_gained_by_the_rest": {"C–C": 1, "C–S": 1}, "atoms_tried": 3, "largest_move_of_the_rest_Å": 1.86}, {"leaves_as": "SiS(g)", "its_unpaired_electrons_in_r²SCAN+rVV10": 0, "energy_eV": {"r²SCAN+rVV10": 6.25, "RPBE": 4.56, "rev-vdW-DF2": 5.47, "HSE06": 5.81}, "methods_on_the_sign": "they agree", "bonds_cut": {"C–Si": 3, "Si–S": 1, "C–S": 1}, "net_bonds_gained_by_the_rest": {"C–C": 2, "C–Si": -1}, "its_ligands": "It had none of its 1 ligand, and took 1 from other atoms.", "atoms_tried": 8, "largest_move_of_the_rest_Å": 1.87}, {"leaves_as": "CS₂(g)", "its_unpaired_electrons_in_r²SCAN+rVV10": 0, "energy_eV": {"r²SCAN+rVV10": 5.59, "RPBE": 4.09, "rev-vdW-DF2": 5.33, "HSE06": 5.28}, "methods_on_the_sign": "they agree", "bonds_cut": {"C–Si": 3, "Si–S": 3, "C–S": 2}, "net_bonds_gained_by_the_rest": {"Si–Si": 2, "Si–S": -2}, "its_ligands": "It had none of its 2 ligands, and took 2 from other atoms.", "atoms_tried": 7, "largest_move_of_the_rest_Å": 1.65}], "from_the_starting_surface": [{"leaves_as": "Si(g)", "its_unpaired_electrons_in_r²SCAN+rVV10": 2, "energy_eV": {"r²SCAN+rVV10": 7.31, "RPBE": 6.17, "rev-vdW-DF2": 6.78, "HSE06": 7.17}, "methods_on_the_sign": "they agree", "bonds_cut": {"C–Si": 3}, "net_bonds_gained_by_the_rest": {"C–C": 2, "C–Si": -2}, "atoms_tried": 3, "largest_move_of_the_rest_Å": 2.42, "with_the_rest_in_its_lowest_known_form": {"about": "Another calculation reached a lower structure of the remaining atoms, by taking SiS off the surface with added S (1 in the cell). Getting there from this one may take several hops, which weren't calculated.", "energy_eV": {"r²SCAN+rVV10": 7.08, "RPBE": 5.91, "rev-vdW-DF2": 6.54, "HSE06": 6.98}}}]}, "the_modified_layer": {"about": "All in r²SCAN+rVV10, as means over each group. For the surface's own atoms, two numbers are the values before and after the modification. Bonds are judged by distance. A back bond joins two of the starting surface's atoms, other than H and terminal groups, and counts as broken once it's 25% longer or another atom has gone into it. ICOHP (more negative for a stronger covalent bond, and not a bond energy) and the bond order ICOBI come from our DFT code's own, still provisional projection, and compare only between bonds of the same elements. Bader's charges are left out where their basins are in doubt. Löwdin's depend on the projection, and show only trends.", "added_atoms": [{"atoms": "2 S, bonded to 1 C and 2 Si", "height_over_those_Å": 1.2, "Bader_charge_e": -0.51, "Löwdin_charge_e": 0.1, "S–Si": {"length_Å": 2.505, "range_Å": [2.47, 2.54], "ICOHP_eV": -3.35, "ICOBI": 0.6}, "S–C": {"length_Å": 1.859, "ICOHP_eV": -7.35, "ICOBI": 0.98}}, {"atoms": "2 S, bonded to 1 C and 1 Si", "height_over_those_Å": 1.32, "Bader_charge_e": -0.58, "Löwdin_charge_e": -0.08, "S–Si": {"length_Å": 2.308, "ICOHP_eV": -5.09, "ICOBI": 0.78}, "S–C": {"length_Å": 1.861, "ICOHP_eV": -7.01, "ICOBI": 0.96}}], "lowest_and_highest_added_atom_over_the_starting_top_Å": [1.15, 1.29], "mean_distance_to_the_nearest_like_added_atom_Å": {"S": 4.03}, "the_surface's_atoms": [{"atoms": "4 C, bonded to 1 S of the added atoms", "rise_Å": 0.02, "Bader_charge_e": [-2.76, -2.09], "change_of_Löwdin_charge_e": 0.24, "back_bonds_an_atom": {"before": 3.0, "kept": 3.0}, "kept_back_bonds": {"to": "Si", "length_Å": [1.793, 1.916], "ICOHP_eV": [-8.61, -6.81], "ICOBI": [1.032, 0.809]}}, {"atoms": "6 Si, bonded to 1 S of the added atoms", "rise_Å": 0.19, "Bader_charge_e": [2.75, 2.65], "change_of_Löwdin_charge_e": -0.14, "back_bonds_an_atom": {"before": 3.0, "kept": 3.0}, "kept_back_bonds": {"to": "C", "length_Å": [1.794, 1.888], "ICOHP_eV": [-8.52, -7.17], "ICOBI": [1.028, 0.867]}}], "broken_back_bonds_in_the_cell": 0}, "levels_eV": {"about": "The edges are the highest filled and lowest empty levels on the mesh, from the vacuum over the top face. The whole slab's are often states of its untreated back, so the upper half's take only levels with a third or more of their weight above about the starting slab's middle, and can jump by 1 eV or more as a level crosses that share. They are a thin slab's, which may be surface states, and aren't the bulk's ionisation energy or electron affinity.", "edges": {"r²SCAN+rVV10": {"before": {"whole_slab": [-5.64, -4.63], "upper_half": [-5.64, -4.63]}, "after": {"whole_slab": [-5.61, -4.48], "upper_half": [-5.61, -3.95]}}, "HSE06": {"before": {"whole_slab": [-5.95, -4.39], "upper_half": [-5.95, -4.39]}, "after": {"whole_slab": [-5.95, -4.26], "upper_half": [-5.95, -3.69]}}}, "rise_of_the_vacuum_level_over_the_held_atoms'_potential": {"r²SCAN+rVV10": -0.02, "RPBE": -0.02, "rev-vdW-DF2": -0.06, "HSE06": 0.01}}, "other_structures": {"others_that_r²SCAN+rVV10_relaxed_to_within_0.01_to_0.2_eV_a_cell": 2, "some_with_other_sites_or_bonds (which needn't be the next lowest)": [{"r²SCAN+rVV10_energy_above_this_one_eV_a_cell": 1.59, "added_atoms": "4 S bonded to 1 C and 1 Si. Broken bonds of the surface's own: 1."}]}, "structure": {"about": "Relaxed in r²SCAN+rVV10, in Cartesian Å, and without its 64 deepest atoms.", "cell": [[10.652, 0.0, 0.0], [0.0, 10.068, 0.0], [0.0, 0.0, 29.0]], "added": ["S 4.73 6.90 12.58", "S 0.60 1.87 12.58", "S 8.41 4.72 12.44", "S 7.57 9.75 12.44"], "others": ["C 10.65 8.30 11.34", "C 5.33 3.27 11.34", "Si 10.57 0.08 11.29", "Si 5.41 5.11 11.29", "C 7.30 5.67 11.29", "C 8.68 0.64 11.29", "C 5.38 8.01 11.23", "C 10.60 2.97 11.23", "C 1.60 5.67 11.23", "C 3.73 0.63 11.23", "Si 10.62 4.89 11.21", "Si 5.36 9.92 11.21", "Si 7.21 7.64 11.21", "Si 8.78 2.60 11.21", "Si 1.55 7.43 11.11", "Si 3.78 2.40 11.11", "Si 2.68 10.05 9.82", "Si 2.65 5.01 9.82", "Si 9.82 7.58 9.81", "Si 6.16 2.55 9.81", "C 2.68 8.16 9.78", "C 2.65 3.12 9.78", "C 4.45 5.64 9.73", "C 0.88 0.61 9.73", "C 9.77 5.64 9.71", "C 6.21 0.60 9.71", "Si 4.43 7.50 9.69", "Si 0.90 2.46 9.69", "C 8.04 8.21 9.68", "C 7.94 3.17 9.68", "Si 8.01 5.06 9.64", "Si 7.97 0.03 9.64", "C 1.81 5.64 8.20", "C 3.52 0.60 8.20", "Si 1.79 7.53 8.20", "Si 3.54 2.49 8.20", "C 0.01 8.16 8.19", "C 5.32 3.13 8.19", "Si 0.02 10.04 8.18", "Si 5.31 5.01 8.18", "Si 0.04 5.03 8.18", "Si 5.29 10.07 8.18", "C 5.33 8.18 8.18", "C 0.00 3.14 8.18", "Si 7.10 7.55 8.16", "Si 8.88 2.52 8.16", "C 7.08 5.67 8.16", "C 8.90 0.63 8.16"]}, "beyond_DFT": {"method": "The RPA is exact exchange and the random-phase approximation's correlation on PBEsol's orbitals, in our DFT code, as single points without spin on the r²SCAN+rVV10 structures, and rSE adds renormalised single excitations. The slabs have one shifted k-point, or 2×2 where that needed a large correction, and 10 Å or more of vacuum, and the response a cutoff of 200 eV, with our DFT code's own corrections for the mesh and that cutoff. A 2×2 mesh moved three such energies by at most 2%, and six with large corrections by 1 to 22% (about 0.02 eV at most). 400 eV moved three on Si(100) by about 1%. These values haven't been checked against measurements.", "k_mesh": "1×1", "reaction": "H₂S(g) → S(surface) + H₂(g)", "mean_from_the_starting_surface_eV": {"RPA": -1.47, "RPA+rSE": -1.58}}, "run_times": ["r²SCAN+rVV10 relaxation of the starting surface in our DFT code, with other functionals' single points (112 atoms): 855 s on 16 vCPUs (Intel Xeon).", "r²SCAN+rVV10 relaxations of a gas in our DFT code, with other functionals' single points, 7 runs (1 to 3 atoms): 29 to 835 s each on 8 vCPUs (AMD EPYC, AMD EPYC 9755).", "relaxations with the treatment undone, on the learned potential PET-MAD-S (1.6): 30 s on 16 vCPUs (AMD EPYC 9755).", "r²SCAN+rVV10 relaxations of the surfaces that products leave behind, in our DFT code, with other functionals' single points, 2 runs (111 to 115 atoms): 4,092 to 8,095 s each on 16 vCPUs (Intel Xeon, Intel Xeon 6975P-C).", "HSE06 single points in our DFT code, from r²SCAN+rVV10's states, 2 runs (112 to 116 atoms): 55 to 120 s each on one H100.", "basin hopping on the learned potentials PET-MAD-XS and PET-MAD-S (1.6), 2 runs (116 atoms): 998 to 999 s each on 16 vCPUs (Intel Xeon).", "r²SCAN+rVV10 relaxations of a coverage's candidates in our DFT code, with other functionals' single points (116 atoms): 2,638 s on 16 vCPUs (AMD EPYC).", "relaxations with a learned potential, and not DFT (116 atoms): 1 s on one shared H100.", "the RPA on PBEsol's orbitals, in our DFT code, 4 runs (2 to 116 atoms): 11 to 47 s each on one H100."]}